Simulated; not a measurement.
{"formula": "Ca2Ni2Al", "space_group": "Immm", "property": "relaxed structure and formation energy", "method": {"name": "r²SCAN", "program": "dft", "known_error": "On alloys and other crystals with few anions or none in our tests, it missed measured formation enthalpies by 0.05 eV per atom and volumes by 1.5% on average. Its competing phases and elements may have used any of our builds. Put on one zero, their energies agreed within 0.13 meV per atom in nine of ten, but about one magnetic run in fifty ended in another state."}, "notes": ["A learned potential took the relaxation's first steps, and DFT finished it. No distortion of lower symmetry was looked for, except any that an order of spins or orbitals brings, so the crystal may be unstable against one.", "The hull is built from a list of measured and predicted phases of these elements, in the same method. Most of those were relaxed by a learned potential and then loosely by DFT, which in a few left the potential's cell as it was.", "In our tests the cohesive energies of 22 transition metals missed by 0.4 eV per atom on average, and a compound carries its elements' errors in proportion.", "The states at the Fermi level are averaged over about 0.1 eV.", "The formation energy is relative to fcc Ca, ferromagnetic fcc Ni and fcc Al."], "values": {"formation_energy_eV_per_atom": -0.282, "energy_above_hull_meV_per_atom": 40, "cohesive_energy_eV_per_atom": 3.69, "band_gap_eV": 0.0, "states_at_fermi_level_per_eV_per_atom": 0.45, "unenhanced_sommerfeld_coefficient_mJ_per_K2_per_mol_of_atoms": 1.06, "density_g_per_cm3": 3.79, "volume_Å3_per_atom": 19.65, "magnetic_order": "none", "dimensions_of_bonding": 3, "is_polar": false, "nearest_neighbours_Å": {"Ni–Al": 2.4, "Ca–Ni": 3.0}, "neighbours": {"Ca": "6 Ni (4 at 3.00 and 2 at 3.06 Å), 4 Al (2 at 3.23 and 2 at 3.41 Å) and 5 Ca (1 at 3.48 and 4 at 3.53 Å)", "Ni": "2 Al at 2.40 Å (113° apart), 2 Ni at 2.65 and 2.80 Å and 6 Ca (4 at 3.00 and 2 at 3.06 Å)", "Al": "4 Ni at 2.40 Å and 8 Ca (4 at 3.23 and 4 at 3.41 Å) [icosahedron]"}, "lowest_mixture_of_other_formulas": [{"formula": "Ca3Ni2", "space_group": "C2/m", "share_of_atoms": 0.5, "formation_energy_eV_per_atom": -0.102, "structure_is_from": "our own calculations"}, {"formula": "NiAl", "space_group": "Pm-3m", "share_of_atoms": 0.4, "formation_energy_eV_per_atom": -0.676, "structure_is_from": "the Materials Project"}, {"formula": "Ca", "share_of_atoms": 0.1}], "energy_above_that_mixture_meV_per_atom": 40}, "structure": {"cell": {"a": 4.005, "b": 5.45, "c": 9.002}, "sites": [["Ca", "4i", 0, 0, 0.3067], ["Ni", "4g", 0, 0.2435, 0], ["Al", "2b", 0, 0.5, 0.5]], "relaxed_in": "r²SCAN", "before_relaxation": {"source": "a calculated one from the Alexandria database", "space_group": "Immm", "cell": {"a": 4.025, "b": 5.475, "c": 9.068}, "sites": [["Ca", "4i", 0, 0, 0.3059], ["Ni", "4g", 0, 0.2467, 0], ["Al", "2b", 0, 0.5, 0.5]]}}, "notes_on_the_results": {"notes": ["Another structure of this formula, one built by analogy with a form of Ca₂Pd₂Al, in space group C2/c, lies 4 meV per atom below the crystal, which counts as a tie, and has nearly the same volume.", "No lower state came from starting with parallel or opposed spins."]}, "run_times": {"relaxation_and_ground_state": ["The learned potential PET-OMat, first guess at the structure, which DFT may not use (5 atoms): 8 s on 4 vCPUs (AMD EPYC).", "r²SCAN single point, 11 runs: from 7 s (5 atoms, 432 k-points, light settings) to 16 s (5 atoms, 320 k-points, spin-polarised, light settings) on 4 vCPUs (Intel Xeon), summing to 2.1 min.", "r²SCAN single point, 3 runs (10 atoms, spin-polarised, light settings): from 6 s (216 k-points) to 11 s (240 k-points) on 16 vCPUs (Intel Xeon), summing to 24 s.", "r²SCAN relaxation (5 atoms, 432 k-points, 6 steps): 19 s on 4 vCPUs (Intel Xeon).", "r²SCAN single point with band energies (5 atoms, 480 k-points, bands at 331 k-points): 13 s on 4 vCPUs (Intel Xeon).", "Together these used 18 vCPU-minutes."]}}